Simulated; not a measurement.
{"material": "amorphous Ti₀.₆Y₀.₄O₁.₈ on monolayer WS₂", "family": "amorphous insulators on monolayer channels", "design": {"channel": "WS2", "host": "Ti", "guest": "Y", "share": 0.4, "nitrogen": 0}, "what": "one cell of amorphous Ti₀.₆Y₀.₄O₁.₈", "formula": "Ti21Y14O63", "method": "Quenched from the melt with the learned potential PET-MAD, which also gave the vibrations, and relaxed with its cell in r²SCAN (our DFT code). The gap with vibrations is from one snapshot, so its difference from the gap at rest is noisy. A gap is at Γ. It passes over one filled level for every 20 anions, and up to as many empty ones that are spread over fewer than ten atoms. The optical permittivity is from r²SCAN in VASP.", "check_against_measurements": {"summary": "This method failed its check, against 20 barriers for holes by photoemission on MoS₂ and WS₂ of one or more layers. A change of insulator was 1.31 eV off (root mean square), where 0.5 was allowed and predicting no change gives 1.28. The values were 1.0 eV off, and the worst, one each of TiO₂ and ZnO, 2.5 eV. Three changes of channel on silica were 0.95 eV off, against 0.57. Six conduction edges by internal photoemission were from 0.4 eV too low to 1.4 eV too high. These figures are from before hydrogen was tethered to the anions in the melt. The channel's gap, which the barrier for electrons subtracts, is unchecked, as are the density, the permittivity and the bonds.", "properties": {}}, "caveats": ["By our own rule, a cell is partly crystallised if its cations' strongest Bragg peak is over half a perfect crystal's. Glassy ones have 0.15 to 0.4 of it, and some lie between.", "The hybrid's gaps of these glasses can miss those of real films by about 2 eV either way. Silica's is 9.9 eV against a measured 8.9 (Afanas'ev and Stesmans, 2000)."], "quench_ps": 14.4, "partly_crystallised": false, "density_g_cm3": 4.165, "optical_permittivity_zz": 4.35, "gap_ev": {"r2scan": 3.601, "hse06": 4.837, "dielectric_dependent_pbe0": 5.409, "dielectric_dependent_pbe0_with_vibrations": 5.048}, "cations": {"Ti": {"anions_around": 5.381, "median_bond_angstrom": 1.929}, "Y": {"anions_around": 7.0, "median_bond_angstrom": 2.331}}, "largest_force_left_ev_angstrom": 0.057, "structure_from_learned_potential": {"lattice_angstrom": [[10.898, 0.0, 0.0], [0.0, 10.898, 0.0], [0.0, 0.0, 10.898]], "sites_fractional": [["O", 0.9077, 0.6811, 0.8364], ["Y", 0.014, 0.8582, 0.8979], ["O", 0.4389, 0.0362, 0.2407], ["O", 0.0181, 0.3346, 0.2199], ["Ti", 0.9265, 0.757, 0.2632], ["Y", 0.0454, 0.1501, 0.125], ["O", 0.189, 0.9702, 0.8605], ["Y", 0.6253, 0.8064, 0.6616], ["O", 0.2487, 0.2712, 0.487], ["O", 0.8995, 0.8279, 0.1001], ["Ti", 0.3698, 0.2289, 0.5967], ["O", 0.7636, 0.2457, 0.7024], ["O", 0.0658, 0.9325, 0.5452], ["O", 0.9218, 0.8851, 0.3577], ["O", 0.8403, 0.2738, 0.0301], ["Ti", 0.5915, 0.018, 0.9186], ["Ti", 0.5303, 0.6955, 0.9317], ["Ti", 0.682, 0.3059, 0.0298], ["O", 0.4343, 0.8553, 0.5631], ["Ti", 0.6161, 0.2799, 0.7606], ["O", 0.5814, 0.622, 0.0674], ["O", 0.5852, 0.1712, 0.0399], ["Y", 0.8646, 0.2353, 0.3463], ["Ti", 0.7149, 0.558, 0.174], ["O", 0.073, 0.5219, 0.6538], ["O", 0.5983, 0.532, 0.3228], ["O", 0.1753, 0.7689, 0.0002], ["O", 0.3078, 0.6072, 0.5648], ["O", 0.5578, 0.1251, 0.7912], ["Y", 0.4549, 0.647, 0.424], ["O", 0.4134, 0.7887, 0.0489], ["O", 0.8223, 0.4599, 0.2677], ["Ti", 0.816, 0.9776, 0.0864], ["O", 0.8072, 0.5383, 0.021], ["O", 0.1218, 0.803, 0.2645], ["O", 0.372, 0.2814, 0.9642], ["O", 0.4157, 0.4358, 0.4255], ["O", 0.8493, 0.0896, 0.2006], ["O", 0.0374, 0.2657, 0.7032], ["Y", 0.3789, 0.4705, 0.046], ["Ti", 0.5398, 0.3695, 0.3154], ["Ti", 0.4609, 0.9454, 0.4206], ["Ti", 0.9624, 0.6729, 0.6742], ["O", 0.6185, 0.9616, 0.4327], ["O", 0.6086, 0.3991, 0.147], ["O", 0.1056, 0.7548, 0.7215], ["Y", 0.2504, 0.5979, 0.766], ["O", 0.4185, 0.5809, 0.886], ["Ti", 0.4897, 0.898, 0.1567], ["Y", 0.9958, 0.4326, 0.0214], ["O", 0.9548, 0.633, 0.3921], ["O", 0.9517, 0.9929, 0.7452], ["O", 0.6135, 0.6624, 0.5305], ["O", 0.6425, 0.9245, 0.098], ["O", 0.1933, 0.4738, 0.9316], ["O", 0.8599, 0.781, 0.5971], ["O", 0.0812, 0.0951, 0.3234], ["Y", 0.2423, 0.9227, 0.6508], ["Ti", 0.4023, 0.1679, 0.0819], ["O", 0.9278, 0.3918, 0.4733], ["O", 0.6489, 0.3931, 0.8845], ["O", 0.2634, 0.9624, 0.4207], ["Ti", 0.9573, 0.4, 0.6525], ["O", 0.302, 0.5929, 0.1866], ["O", 0.4197, 0.0094, 0.9971], ["O", 0.3411, 0.7954, 0.795], ["O", 0.4152, 0.2896, 0.219], ["Ti", 0.3045, 0.8758, 0.9317], ["Y", 0.2119, 0.2765, 0.8293], ["O", 0.2973, 0.1256, 0.6996], ["O", 0.7562, 0.0379, 0.9275], ["O", 0.7266, 0.9742, 0.6527], ["O", 0.5687, 0.863, 0.8585], ["O", 0.245, 0.1361, 0.1295], ["Y", 0.9091, 0.1686, 0.8437], ["O", 0.9054, 0.4205, 0.8312], ["Ti", 0.176, 0.6881, 0.153], ["O", 0.0656, 0.2522, 0.9555], ["Y", 0.2832, 0.1514, 0.3323], ["O", 0.8551, 0.1037, 0.4971], ["O", 0.1586, 0.4818, 0.3884], ["O", 0.0383, 0.5884, 0.168], ["O", 0.7638, 0.6933, 0.2607], ["O", 0.8323, 0.5411, 0.6537], ["Ti", 0.7898, 0.55, 0.8492], ["Ti", 0.0953, 0.9397, 0.3823], ["Y", 0.7693, 0.5704, 0.4527], ["Ti", 0.2679, 0.4518, 0.5121], ["O", 0.4417, 0.1208, 0.4821], ["Ti", 0.0088, 0.4807, 0.3241], ["O", 0.6533, 0.6491, 0.8135], ["O", 0.4653, 0.8103, 0.302], ["O", 0.5324, 0.2997, 0.6209], ["O", 0.9659, 0.0245, 0.9969], ["Ti", 0.8879, 0.963, 0.5951], ["O", 0.6592, 0.2729, 0.3801], ["Y", 0.6545, 0.1265, 0.5394], ["O", 0.3, 0.3879, 0.6794]]}, "structure_after_r2scan": {"lattice_angstrom": [[11.167, -0.004, -0.027], [-0.004, 10.878, 0.059], [-0.027, 0.059, 10.692]], "sites_fractional": [["O", 0.9112, 0.6768, 0.8413], ["Y", 0.0171, 0.8591, 0.9019], ["O", 0.4413, 0.038, 0.2414], ["O", 0.009, 0.3331, 0.2212], ["Ti", 0.9304, 0.756, 0.2663], ["Y", 0.0429, 0.15, 0.1289], ["O", 0.1927, 0.9717, 0.8679], ["Y", 0.6182, 0.8191, 0.6539], ["O", 0.2583, 0.2696, 0.4824], ["O", 0.9027, 0.8265, 0.0999], ["Ti", 0.3724, 0.2253, 0.6001], ["O", 0.7486, 0.2339, 0.7178], ["O", 0.0713, 0.9368, 0.5484], ["O", 0.93, 0.8862, 0.359], ["O", 0.8373, 0.2714, 0.0322], ["Ti", 0.5944, 0.0191, 0.9073], ["Ti", 0.5311, 0.6976, 0.9311], ["Ti", 0.6978, 0.3443, 0.0138], ["O", 0.4262, 0.8431, 0.5652], ["Ti", 0.6064, 0.2662, 0.7828], ["O", 0.5995, 0.6453, 0.0703], ["O", 0.5974, 0.2102, 0.9658], ["Y", 0.8464, 0.2435, 0.34], ["Ti", 0.7124, 0.5635, 0.1776], ["O", 0.0711, 0.524, 0.6595], ["O", 0.6001, 0.5351, 0.323], ["O", 0.1785, 0.7688, 0.0061], ["O", 0.3067, 0.6052, 0.5611], ["O", 0.5566, 0.0922, 0.7591], ["Y", 0.4585, 0.6471, 0.4295], ["O", 0.4188, 0.7923, 0.0505], ["O", 0.8176, 0.4592, 0.2719], ["Ti", 0.8178, 0.9765, 0.0881], ["O", 0.7948, 0.5169, 0.0203], ["O", 0.1221, 0.7949, 0.2706], ["O", 0.3624, 0.2783, 0.9521], ["O", 0.4166, 0.4376, 0.4188], ["O", 0.8533, 0.0882, 0.2044], ["O", 0.0328, 0.2628, 0.6987], ["Y", 0.3597, 0.4622, 0.0447], ["Ti", 0.5383, 0.3728, 0.3096], ["Ti", 0.4576, 0.9418, 0.4278], ["Ti", 0.9697, 0.676, 0.6775], ["O", 0.6113, 0.9491, 0.4649], ["O", 0.606, 0.4033, 0.1421], ["O", 0.1088, 0.7555, 0.7276], ["Y", 0.252, 0.5958, 0.7651], ["O", 0.4205, 0.578, 0.8935], ["Ti", 0.4967, 0.9016, 0.158], ["Y", 0.9898, 0.4336, 0.0182], ["O", 0.9557, 0.6303, 0.3944], ["O", 0.9594, 0.9951, 0.7468], ["O", 0.6159, 0.6629, 0.5359], ["O", 0.6468, 0.9369, 0.1089], ["O", 0.19, 0.4743, 0.9331], ["O", 0.8745, 0.7824, 0.594], ["O", 0.0946, 0.0878, 0.32], ["Y", 0.242, 0.9224, 0.654], ["Ti", 0.3946, 0.1681, 0.0745], ["O", 0.9227, 0.3916, 0.4749], ["O", 0.6585, 0.415, 0.8571], ["O", 0.2678, 0.9579, 0.4239], ["Ti", 0.9588, 0.4022, 0.6558], ["O", 0.3001, 0.5908, 0.1889], ["O", 0.4326, 0.0153, 0.9956], ["O", 0.3382, 0.7935, 0.7992], ["O", 0.4159, 0.2904, 0.2076], ["Ti", 0.3049, 0.8737, 0.9371], ["Y", 0.2007, 0.2717, 0.823], ["O", 0.2919, 0.1244, 0.7003], ["O", 0.7571, 0.0299, 0.9263], ["O", 0.7432, 0.9695, 0.6609], ["O", 0.5669, 0.8607, 0.8585], ["O", 0.2457, 0.1357, 0.1224], ["Y", 0.9041, 0.1671, 0.8452], ["O", 0.9035, 0.4139, 0.8282], ["Ti", 0.1723, 0.6807, 0.1574], ["O", 0.0609, 0.2545, 0.9569], ["Y", 0.2872, 0.1457, 0.3317], ["O", 0.8481, 0.1084, 0.4958], ["O", 0.1527, 0.4753, 0.3902], ["O", 0.0348, 0.5853, 0.1666], ["O", 0.7695, 0.6957, 0.2658], ["O", 0.832, 0.5443, 0.6556], ["Ti", 0.783, 0.5519, 0.8318], ["Ti", 0.1019, 0.9347, 0.3844], ["Y", 0.7692, 0.576, 0.4547], ["Ti", 0.2709, 0.4491, 0.5063], ["O", 0.4426, 0.1173, 0.4857], ["Ti", 0.0036, 0.4756, 0.3299], ["O", 0.6553, 0.6564, 0.8112], ["O", 0.4728, 0.8121, 0.3059], ["O", 0.5234, 0.2971, 0.6401], ["O", 0.9646, 0.0261, 0.9985], ["Ti", 0.8926, 0.9659, 0.5943], ["O", 0.6485, 0.2741, 0.3837], ["Y", 0.6542, 0.1251, 0.5539], ["O", 0.2929, 0.389, 0.678]]}, "run_times": ["r²SCAN and HSE06 on the channel in our DFT code, 2 runs (3 to 12 atoms): 22 to 28 s each on 16 vCPUs (AMD EPYC, Intel Xeon).", "melt, quench and vibrations of the glass with PET-MAD, 6 runs (98 atoms): 1,936 to 2,183 s each on 4 vCPUs (AMD EPYC).", "r²SCAN relaxation of the glass in our DFT code, 6 runs (98 atoms): 217 to 572 s each on 16 vCPUs (AMD EPYC, Intel Xeon).", "levels of the glass in our DFT code, once with HSE06 and twice with dielectric-dependent PBE0, 6 runs (98 atoms): 278 to 451 s each on 16 vCPUs (AMD EPYC).", "melt and quench of the film with PET-MAD, 16 runs (124 atoms): 1,839 to 3,782 s each on 4 vCPUs (AMD EPYC).", "relaxation of the sheet on the film with PET-MAD and D3, 16 runs (160 atoms): 332 to 733 s each on 4 vCPUs (AMD EPYC, Intel Xeon).", "r²SCAN+rVV10 relaxation of the stack in our DFT code, 16 runs (160 atoms): 65 to 120 s each on 16 vCPUs (AMD EPYC, Intel Xeon)."]}